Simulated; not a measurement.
{"formula": "C6H3ClN2O5", "space_group": "P2_1", "property": "Bader charges", "method": {"name": "r²SCAN+rVV10, with Bader's analysis of the density", "program": "our DFT code", "known_error": "In our tests on over 100 crystals, our DFT code's and VASP's mean charges of an element differed by 0.01 e in the median, and by about 0.3 e at most, in perchlorates, where our DFT code's match a calculation with all the electrons."}, "notes": ["Sites are numbered by element in the order of the structure's list, and are given only where an element's atoms differ by 0.05 e or more.", "A Bader charge is not an oxidation state: in a salt it's usually smaller, and in an alloy it also counts how the atoms share the space.", "Our own script averages the atoms' charges, and gives any maximum of the density on a bond between two like atoms of a non-metal or metalloid to those atoms."], "caution": "The crystal's structure or ground state is in some doubt; see the notes after the results.", "values": {"mean_charges_e": {"C": 0.28, "H": 0.33, "O": -0.63, "N": 0.34, "Cl": -0.2}, "charges_of_unlike_sites_e": {"C1": 0.31, "C2": 0.77, "C3": 0.07, "C4": 0.3, "C5": 0.13, "C6": 0.07, "H1": 0.66, "H2": 0.16, "H3": 0.18, "O1": -1.18, "O2": -0.47, "O3": -0.52, "O4": -0.47, "O5": -0.49, "N1": 0.32, "N2": 0.37}, "mean_basin_volumes_Å3": {"C": 9.2, "H": 3.8, "O": 15.8, "N": 7.2, "Cl": 29.3}}, "structure": {"cell": {"a": 7.207, "b": 5.906, "c": 9.645, "beta": 112.04}, "sites": [["C", "2a", 0.0624, 0, 0.2916], ["C", "2a", 0.0949, 0.158, 0.1922], ["C", "2a", 0.1811, 0.8088, 0.3425], ["C", "2a", 0.2486, 0.1008, 0.1413], ["C", "2a", 0.335, 0.768, 0.2938], ["C", "2a", 0.3659, 0.9096, 0.1897], ["H", "2a", 0.1237, 0.8324, 0.8161], ["H", "2a", 0.1525, 0.695, 0.42], ["H", "2a", 0.4796, 0.8712, 0.1452], ["O", "2a", 0.0144, 0.8408, 0.8554], ["O", "2a", 0.1215, 0.4, 0.5682], ["O", "2a", 0.2136, 0.6977, 0.7075], ["O", "2a", 0.2396, 0.4371, 0.0172], ["O", "2a", 0.3479, 0.1371, 0.9426], ["N", "2a", 0.0992, 0.5329, 0.6579], ["N", "2a", 0.2808, 0.2354, 0.0264], ["Cl", "2a", 0.4897, 0.5388, 0.3622]], "relaxed_in": "r²SCAN+rVV10", "starting_structure": "a measured one from the Crystallography Open Database"}, "ground_state": {"method": "r²SCAN+rVV10", "program": "our DFT code", "energy_above_hull_meV_per_atom": 594, "magnetic_order": "none"}, "notes_on_the_results": {"notes": ["The remaining notes are on the crystal's structure and ground state.", "Its volume ends 8% smaller than in the measured structure from which it began. The calculation leaves out thermal and zero-point expansion.", "In our tests on crystals of molecules, so narrow a gap in r²SCAN+rVV10 was typically 25 to 40% narrower than HSE06's, which may itself be too narrow."]}, "run_times": {"this_property": ["Our DFT code, r²SCAN+rVV10 single point with Bader charges (34 atoms, 100 k-points): 28 s on 16 vCPUs (Intel Xeon)."]}}